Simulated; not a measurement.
{"formula": "Hf3Fe2Au", "space_group": "P4/mmm", "property": "magnetocrystalline anisotropy and orbital moments", "method": {"name": "r²SCAN with spin–orbit coupling, in the projected form, by second variation, summed by tetrahedra", "program": "dft", "known_error": "On 20 ferromagnetic metals in our tests, given their measured structures and orders, it had the measured easy direction for 16 and the anisotropy constant within a factor of two for 10, but another order can reverse its sign. r²SCAN has no unique form for spins that can tilt. On 60 random magnets with small cells, in the DFT code but with smearing, older PAW data and coarser k-meshes, the spin–orbit part in its multicollinear form, which we trust less, differed from the projected form's by a median of 21%, and had the other sign for 6. In the projected form, second variation came within 10% of self-consistent runs for 56 of the 58 of those that had both."}, "notes": ["With so heavy an element, second variation can be a third off a self-consistent result.", "The anisotropy is for 0 K, and includes the dipolar energy. We haven't tested the orbital moments against measurements.", "An element's sites are numbered as they come in the structure.", "The remaining notes are on the crystal's structure and ground state.", "r²SCAN puts the magnetic metals Cr, Fe and Co too low in energy beside many of their compounds, so one that has been made can seem unstable, most of all where that element is among its competing phases.", "r²SCAN can give a metal moments that are too large, or that the real one lacks, and can choose the wrong order."], "structure": {"cell": {"a": 3.197, "c": 10.014}, "sites": [["Hf", "1a", 0, 0, 0], ["Hf", "2g", 0, 0, 0.3098], ["Fe", "2h", 0.5, 0.5, 0.1622], ["Au", "1d", 0.5, 0.5, 0.5]], "relaxed_in": "r²SCAN", "starting_structure": "a calculated one from the Alexandria database"}, "values": {"anisotropy_constant_MJ_per_m3": -1.36, "anisotropy_energy_meV_per_magnetic_atom": -0.44, "easy_plane_at_right_angles_to": "c", "direction_is_clear_of_the_k_point_error": true, "orbital_moments_μB": {"spins along c": {"Hf1": -0.04, "Hf2": -0.03, "Fe": 0.043}, "spins along a": {"Hf1": -0.041, "Hf2": -0.026, "Fe": 0.039}}}, "ground_state": {"method": "r²SCAN", "program": "dft", "energy_above_hull_meV_per_atom": 91, "magnetic_order": "antiferromagnetic"}, "notes_on_the_results": {"notes": ["In the calculated order, spins are parallel out to 6.39 Å, and opposed in all of the Fe–Fe pairs at 6.77 Å and in none at 7.15 Å. The real crystal's pattern can be another.", "Spin–orbit coupling is added to the collinear state by second variation. In r²SCAN the spin moments within atomic spheres are Hf1 ±0.39, Hf2 ±0.25, Fe ±1.59 μB. The magnetic atoms are taken to be those of Fe.", "The spins lie in the plane at right angles to c. Along c they cost 0.44 meV per magnetic atom more, so K = −1.36 MJ/m³, to within about 0.06 from the k-points and how they are summed.", "In meV per magnetic atom, the energy along a less that along c is made of −0.388 from spin–orbit coupling in second variation with smearing, −0.041 from removing the smearing and −0.008 from the dipolar fields between the atoms (without a sample's shape). Half the change in each element's spin–orbit energy is Hf −0.294, Fe −0.016, Au −0.006. That splits what two elements cause together equally between them, and would add up to the first part if second order were exact.", "Orbital moments are means over a site's atoms, projected on orthogonalised (Löwdin) atomic orbitals, in second variation, and positive where parallel to the atom's spin.", "The dipolar part is summed over the spin density of the run without spin–orbit coupling. It leaves out each atom's field on itself, taking an atom to be all the points that lie nearest to it.", "In its projected form, r²SCAN sees the spin density only along the direction that is being tested, so a tilt of the spins away from that direction has no exchange field.", "The finest k-mesh has 1,568 points. The directions' energies are summed on it by tetrahedra, which have no smearing but converge more slowly with the k-mesh. The density, the spin and orbital moments and the elements' shares have a Gaussian smearing of 0.1 eV. The PAW data and the cutoff, of 561 eV, are the defaults of the DFT code."]}, "run_times": {"this_property": ["r²SCAN single point (12 atoms, 196 k-points, spin-polarised): 64 s on 8 vCPUs (Intel Xeon).", "NumPy and SciPy, dipolar sum over the spin density: 5 s on 8 vCPUs (Intel Xeon).", "r²SCAN single point with force-theorem magnetic anisotropy, continued from the converged state, 2 runs (12 atoms, 196 k-points, spin-polarised): 1.7 min and 4.5 min (1,568-point k-mesh for the non-self-consistent bands) on 8 vCPUs (Intel Xeon).", "Together these used 59 vCPU-minutes."]}}